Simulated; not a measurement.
{"formula": "Ba3Ge2B6O16", "space_group": "P-1", "property": "Bader charges", "method": {"name": "r²SCAN, with Bader's analysis of the density", "program": "our DFT code", "known_error": "In our tests on over 100 crystals, our DFT code's and VASP's mean charges of an element differed by 0.01 e in the median, and by about 0.3 e at most, in perchlorates, where our DFT code's match a calculation with all the electrons."}, "notes": ["Sites are numbered by element in the order of the structure's list, and are given only where an element's atoms differ by 0.05 e or more.", "A Bader charge is not an oxidation state: in a salt it's usually smaller, and in an alloy it also counts how the atoms share the space.", "Our own script averages the atoms' charges, and gives any maximum of the density on a bond between two like atoms of a non-metal or metalloid to those atoms.", "The remaining notes are on the crystal's structure and ground state.", "The gap in r²SCAN is typically 20 to 30% too narrow, by our tests."], "values": {"mean_charges_e": {"Ba": 1.68, "Ge": 2.49, "B": 2.43, "O": -1.54}, "charges_of_unlike_sites_e": {"O1": -1.46, "O2": -1.59, "O3": -1.45, "O4": -1.44, "O5": -1.64, "O6": -1.64, "O7": -1.63, "O8": -1.45}, "mean_basin_volumes_Å3": {"Ba": 23.4, "Ge": 7.7, "B": 1.3, "O": 14.2}}, "structure": {"cell": {"a": 5.106, "b": 7.651, "c": 8.637, "alpha": 77.39, "beta": 77.34, "gamma": 88.25}, "sites": [["Ba", "1a", 0, 0, 0], ["Ba", "2i", 0.1184, 0.5788, 0.7408], ["Ge", "2i", 0.2714, 0.1697, 0.558], ["B", "2i", 0.3086, 0.756, 0.2949], ["B", "2i", 0.4605, 0.3044, 0.9729], ["B", "2i", 0.4701, 0.0918, 0.2463], ["O", "2i", 0.0169, 0.7177, 0.3713], ["O", "2i", 0.1945, 0.3222, 0.9956], ["O", "2i", 0.2676, 0.1766, 0.3556], ["O", "2i", 0.29, 0.9556, 0.6784], ["O", "2i", 0.3662, 0.9393, 0.2035], ["O", "2i", 0.3707, 0.6334, 0.1806], ["O", "2i", 0.4128, 0.775, 0.9028], ["O", "2i", 0.4591, 0.7033, 0.4265]], "relaxed_in": "r²SCAN", "starting_structure": "a measured one from the Crystallography Open Database"}, "ground_state": {"method": "r²SCAN", "program": "our DFT code", "energy_above_hull_meV_per_atom": 0, "magnetic_order": "none"}, "run_times": {"this_property": ["Our DFT code, r²SCAN single point with Bader charges (27 atoms, 128 k-points): 22 s on 16 vCPUs (AMD EPYC)."]}}